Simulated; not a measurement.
{"formula": "RaIn2F8", "space_group": "C2/m", "property": "band gap", "method": {"name": "HSE06, without phonons or spin–orbit coupling, but for the values that name the coupling", "program": "dft"}, "notes": ["The change that spin–orbit coupling makes to the gap is from HSE06 made self-consistent with it.", "The remaining notes are on the crystal's structure and ground state.", "Nearly all the compounds of Ra from which the hull is built are copies of like elements' compounds, so a missing competing phase is likelier than usual."], "structure": {"cell": {"a": 6.756, "b": 10.429, "c": 4.202, "beta": 97.73}, "sites": [["Ra", "2a", 0, 0, 0], ["In", "4h", 0, 0.3268, 0.5], ["F", "4g", 0, 0.2696, 0], ["F", "4i", 0.4031, 0, 0.234], ["F", "8j", 0.1883, 0.1439, 0.5557]], "relaxed_in": "r²SCAN", "starting_structure": "a guess, made by putting other elements into another crystal's structure, with its cell estimated from like compounds, by learned potentials and a fit to DFT's volumes"}, "values": {"band_gap_eV": 5.87, "gap_type": "direct", "valence_top_at": "Γ", "conduction_bottom_at": "Γ", "least_direct_gap_eV": 5.87, "band_gap_with_spin_orbit_eV": 5.86, "least_direct_gap_with_spin_orbit_eV": 5.86}, "ground_state": {"method": "r²SCAN", "program": "dft", "energy_above_hull_meV_per_atom": 2, "band_gap_eV": 4.49, "band_gap_with_spin_orbit_eV": 4.5, "magnetic_order": "none"}, "notes_on_the_results": {"on_the_method": {"known_error": "In our tests on ten ionic halides to which it gave 4 to 6 eV, HSE06 was 1.1 to 2.6 eV narrower than the measured band gap."}}, "run_times": {"this_property": ["HSE06 single point with band energies (11 atoms, 36 k-points, bands at 4 k-points): 13 s on 16 vCPUs (Intel Xeon).", "HSE06 single point (11 atoms, 24 k-points): 7 s on 16 vCPUs (Intel Xeon).", "HSE06+SOC single point (11 atoms, 24 k-points): 89 s on 16 vCPUs (AMD EPYC).", "Together these used 29 vCPU-minutes."]}}